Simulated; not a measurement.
{"material": "amorphous Si₆₀B₂₉Sr₁₁ oxide", "family": "silicate glasses and oxynitrides", "design": {"base": "Si", "second": "B", "second_percent": 29, "third": "Sr", "third_percent": 11, "fourth": null, "fourth_percent": 0, "nitrogen": 0}, "nominal_atomic_percent": {"B": 10.56, "O": 63.57, "Si": 21.86, "Sr": 4.01}, "method": "One cell of this glass, which learned potentials quenched from the melt and DFT then relaxed. One cell's values scatter about the glass's. Springs kept the hot anions from pairing. So fast a quench leaves more disorder than a real glass has, and the composition may really crystallise or unmix. VASP then calculated the cells in r²SCAN+rVV10 at one k-point, without spin. A cell counts as relaxed if no force is over 0.15 eV/Å. A learned potential proposes how the ions follow a strain or a field, and directions in which it slides are pinned. That can leave one cell's modulus a fifth too high. The moduli are Voigt's averages, an upper bound. Neighbours are counted within 1.32 times the cation's usual distance to its three nearest anions, and their means are over the cations. The mean bond length averages each kind of bond's median. The formation energy is from the elements' crystals and molecules, whose runs had their own cutoff and k-meshes, with no correction. The electrons' responses are plain r²SCAN's. The spectrum is of independent electrons on a finer mesh, with the empty bands raised by HSE06's shift. Tauc's line is fitted where α is 30,000 to 200,000 per cm, and no gap is given where it ends well below the cells' lowest transitions. The index is at 633 nm, from ε∞ in a finite field, with that spectrum's dispersion.", "check_against_measurements": {"summary": "Against measurements on dense films and bulk glasses of oxides and oxynitrides, this method's mean error, and its root-mean-square error in a change, were: density 1% low and 5% (45 cases); Young's modulus 18% low and 21% (29 cases); index 1% high and 3% (34 cases); dielectric constant κ 3% low and 37% (76 cases); Tauc gap 13% low and 23% (31 cases, and 1 with no value). Over amorphous materials of all sorts, they were 1% high and 2% for 50 bond lengths, and 1% high and 13% for 53 coordination numbers. No formation energy or thermal conductivity was compared.", "properties": {"density": {"bar": "met", "least_change_taken_as_resolved": "12%"}, "Young's modulus": {"bar": "missed, with an error in a change of 21% (23% among films), against a bar of 11% and 64% for predicting no change", "least_change_taken_as_resolved": "26%"}, "refractive index": {"bar": "missed, with an error in a change of 4.1% among films, against a bar of 3.5% and 19% for predicting no change", "least_change_taken_as_resolved": "7%"}, "dielectric constant κ": {"bar": "missed, with an error in a change of 37% (45% among films), against a bar of 15% and 90% for predicting no change", "least_change_taken_as_resolved": "45%"}, "Tauc gap": {"bar": "missed, with an error in a change of 23%, against a bar of 9% and 39% for predicting no change", "least_change_taken_as_resolved": "26%"}, "mean bond length": {"bar": "missed, with an error in a change of 2.7% among films, against a bar of 2% and 22% for predicting no change", "least_change_taken_as_resolved": "4%"}, "mean coordination number": {"bar": "missed, with an error in a change of 13% (15% among films), against a bar of 10% and 69% for predicting no change", "least_change_taken_as_resolved": "17%"}}}, "atoms_in_the_cell": {"B": 10, "O": 63, "Si": 22, "Sr": 4}, "density_g_per_cm3": 2.597, "youngs_modulus_gpa": 53.976, "mean_coordination": 4.167, "mean_bond_length_angstrom": 1.777, "formation_energy_ev_per_atom": -2.897, "bulk_modulus_gpa": 25.963, "shear_modulus_gpa": 23.397, "failures": [], "structure_from_the_learned_potential": {"cubic_cell_side_angstrom": 11.139, "positions_angstrom": {"B": [[3.606, 4.715, 3.303], [3.135, 9.996, 2.071], [4.225, 10.868, 3.397], [1.755, 10.514, 9.728], [2.804, 5.388, 9.765], [9.435, 1.773, 3.124], [3.694, 7.847, 1.418], [4.843, 6.339, 1.873], [4.172, 2.339, 4.165], [5.56, 8.999, 4.507]], "O": [[7.516, 8.293, 10.082], [7.228, 1.635, 11.033], [11.003, 7.235, 8.089], [6.406, 6.036, 9.068], [9.163, 10.152, 4.18], [4.371, 5.049, 2.177], [2.876, 8.95, 1.226], [9.876, 6.527, 5.802], [4.959, 2.864, 5.218], [1.293, 0.23, 1.206], [10.9, 4.964, 10.466], [10.404, 7.906, 3.653], [1.785, 9.226, 9.717], [0.873, 2.524, 10.57], [10.342, 9.85, 1.801], [0.471, 2.823, 5.628], [7.546, 10.827, 9.381], [10.778, 5.285, 3.617], [0.779, 3.882, 1.599], [5.234, 1.017, 9.304], [6.4, 9.042, 7.804], [8.633, 6.123, 10.543], [8.875, 4.265, 8.869], [4.267, 0.982, 4.096], [4.228, 6.932, 0.585], [4.148, 7.488, 2.682], [8.974, 3.512, 0.294], [9.825, 0.917, 0.419], [9.986, 1.931, 8.988], [0.83, 6.545, 1.578], [2.024, 6.912, 6.539], [9.21, 2.228, 4.376], [4.738, 8.862, 5.633], [7.396, 2.173, 8.445], [4.088, 11.013, 1.893], [2.938, 0.175, 9.974], [3.531, 3.14, 3.297], [5.265, 9.72, 10.091], [7.811, 11.016, 6.22], [6.458, 8.021, 4.255], [9.696, 9.063, 6.588], [0.625, 0.131, 9.434], [4.038, 10.1, 7.844], [10.602, 1.182, 2.829], [8.182, 8.458, 2.334], [3.013, 9.992, 3.47], [8.304, 6.255, 3.681], [6.277, 6.535, 1.979], [8.343, 1.9, 2.277], [5.224, 4.919, 6.97], [1.921, 6.302, 9.245], [1.312, 2.292, 8.012], [5.466, 10.149, 3.76], [4.475, 7.362, 7.797], [4.166, 5.234, 4.577], [8.48, 7.094, 7.966], [2.395, 4.549, 10.778], [10.371, 0.472, 6.012], [0.722, 4.784, 7.483], [2.217, 5.196, 3.384], [2.879, 3.718, 6.425], [9.208, 2.865, 6.681], [4.006, 5.142, 9.221]], "Si": [[9.753, 7.518, 7.078], [9.213, 10.424, 5.826], [6.701, 9.455, 9.352], [8.612, 1.964, 0.653], [0.901, 4.045, 11.135], [5.03, 5.913, 8.244], [4.884, 8.827, 7.25], [9.307, 4.676, 10.364], [0.43, 1.692, 9.226], [1.36, 3.441, 6.86], [10.898, 0.241, 1.5], [7.225, 7.289, 3.003], [8.862, 2.793, 8.224], [10.194, 2.05, 5.685], [6.835, 1.129, 9.532], [9.515, 9.107, 2.99], [9.825, 6.454, 4.185], [4.292, 4.262, 5.832], [0.871, 5.283, 2.515], [7.745, 6.855, 9.379], [4.304, 10.789, 9.306], [1.212, 6.345, 7.736]], "Sr": [[0.384, 7.793, 10.815], [2.959, 1.876, 1.016], [2.499, 7.567, 4.402], [6.772, 1.112, 4.645]]}}, "structure_relaxed_by_dft": {"cubic_cell_side_angstrom": 11.006, "positions_angstrom": {"B": [[3.59, 4.663, 3.289], [2.602, 10.191, 1.836], [3.984, 10.703, 3.209], [1.732, 10.394, 9.464], [2.816, 5.278, 9.616], [9.416, 1.688, 3.112], [3.491, 7.907, 1.356], [4.629, 6.367, 1.773], [4.168, 2.249, 4.086], [5.345, 8.804, 4.357]], "O": [[7.346, 8.219, 10.112], [7.242, 1.565, 10.854], [10.887, 7.139, 8.01], [6.315, 5.92, 9.113], [9.019, 10.069, 4.157], [4.143, 5.065, 2.049], [2.593, 8.925, 1.121], [9.536, 6.372, 5.831], [5.025, 2.738, 5.113], [1.46, 0.058, 1.285], [10.815, 4.953, 10.423], [10.213, 7.76, 3.755], [1.818, 9.113, 9.361], [0.911, 2.47, 10.536], [10.343, 9.644, 1.889], [0.615, 2.721, 5.515], [7.477, 10.676, 9.162], [10.601, 5.136, 3.708], [0.814, 3.829, 1.686], [5.185, 1.063, 9.158], [6.296, 8.838, 7.703], [8.485, 6.032, 10.655], [8.775, 4.304, 8.848], [4.199, 0.9, 4.021], [4.015, 6.982, 0.497], [3.95, 7.504, 2.613], [8.994, 3.402, 0.376], [9.862, 0.792, 0.429], [9.872, 1.989, 8.964], [0.873, 6.502, 1.806], [1.981, 7.029, 6.37], [9.168, 2.185, 4.337], [4.571, 8.7, 5.515], [7.34, 2.209, 8.28], [3.868, 10.983, 1.752], [2.872, 0.238, 9.773], [3.562, 3.077, 3.206], [5.173, 9.65, 9.964], [7.658, 10.929, 6.179], [6.338, 7.887, 4.195], [9.524, 8.935, 6.549], [0.575, 0.132, 9.279], [3.997, 9.986, 7.686], [10.626, 1.149, 2.826], [8.075, 8.354, 2.299], [2.67, 10.045, 3.31], [8.13, 6.102, 3.56], [6.079, 6.529, 1.861], [8.319, 1.708, 2.253], [5.361, 4.808, 6.88], [1.978, 6.213, 9.071], [1.348, 2.351, 7.965], [5.198, 9.884, 3.531], [4.403, 7.178, 7.703], [4.34, 5.121, 4.459], [8.384, 7.036, 8.083], [2.396, 4.521, 10.695], [10.247, 0.467, 6.033], [0.802, 4.79, 7.249], [2.2, 5.067, 3.581], [3.002, 3.67, 6.347], [9.276, 2.971, 6.627], [3.986, 4.921, 9.063]], "Si": [[9.578, 7.405, 7.084], [9.062, 10.318, 5.829], [6.596, 9.323, 9.23], [8.621, 1.839, 0.637], [0.922, 4.0, 0.091], [5.034, 5.761, 8.156], [4.773, 8.649, 7.122], [9.221, 4.637, 10.36], [0.45, 1.713, 9.145], [1.466, 3.42, 6.73], [10.887, 0.147, 1.557], [7.069, 7.183, 2.916], [8.799, 2.863, 8.131], [10.16, 2.039, 5.64], [6.8, 1.124, 9.335], [9.386, 8.96, 3.023], [9.596, 6.29, 4.217], [4.431, 4.161, 5.728], [0.882, 5.177, 2.673], [7.624, 6.767, 9.472], [4.244, 10.7, 9.133], [1.255, 6.347, 7.565]], "Sr": [[0.692, 7.67, 10.756], [3.227, 2.074, 0.848], [2.131, 7.731, 4.183], [6.687, 0.884, 4.372]]}}, "run_times": ["melt and quench on the learned potential PET-MAD-S 1.6 (with VASP's single points, to correct its pressure), 6 runs (96 to 104 atoms): 6,778 to 15,540 s each on 4 vCPUs (AMD EPYC).", "r²SCAN+rVV10 relaxation in VASP, 6 runs (96 to 104 atoms): 250 to 1,579 s each on 16 vCPUs (AMD EPYC, Intel Xeon).", "r²SCAN response to a field in VASP, 4 runs (96 to 104 atoms): 761 to 1,957 s each on 16 vCPUs (AMD EPYC, Intel Xeon).", "r²SCAN response to a field in VASP (again, by damped steps, as the Born charges had missed their sum rule), 3 runs (96 to 99 atoms): 1,104 to 2,058 s each on 16 vCPUs (AMD EPYC, Intel Xeon).", "r²SCAN+rVV10 force constants in VASP, 4 runs (96 to 104 atoms): 449 to 622 s each on 16 vCPUs (AMD EPYC, Intel Xeon).", "r²SCAN+rVV10 elastic constants in VASP, 6 runs (96 to 104 atoms): 616 to 1,797 s each on 16 vCPUs (AMD EPYC, Intel Xeon).", "HSE06 levels in VASP, 4 runs (96 to 104 atoms): 88 to 284 s each on 16 vCPUs (AMD EPYC, Intel Xeon).", "r²SCAN optical spectrum in VASP, 4 runs (96 to 104 atoms): 448 to 864 s each on 16 vCPUs (AMD EPYC, Intel Xeon)."]}